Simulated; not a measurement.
{"formula": "Ag2SnSe2S", "space_group": "Cmc2_1", "property": "vacancy", "of": {"defect": "Sn vacancy", "charge": 0}, "method": {"name": "r²SCAN+rVV10 supercell, relaxed in a fixed cell", "program": "dft", "known_error": "In 25 pure metals the vacancy's energy was 0.3 eV from the measured one on average and up to 1.1 eV off, and five vacancies other than O's in compounds with a gap were 0.2 to 1.1 eV too low; no alloy or metallic compound was checked, and of magnetic compounds only two oxides, whose O vacancies were 0.3 and 0.9 eV too high."}, "notes": ["It is in a supercell of 72 atoms that repeats every 12.5 Å.", "In the compound the chemical potential of Sn is at most its element's, and wherever it is lower, the vacancy costs less by as much.", "Only the neutral defect was calculated, though in a crystal with a gap a charged one may cost less.", "The values leave out spin–orbit coupling.", "The remaining notes are on the crystal's structure and ground state.", "r²SCAN+rVV10 puts Cu's and Ag's filled d levels too high, so such a compound's gap is typically 0.6 to 1.1 eV too narrow, and can close."], "caution": "Some of these results are doubtful; see the notes after them.", "values": {"formation_energy_with_its_atom_put_in_its_element_eV": 2.56, "element_as": "grey Sn (space group Fd-3m)", "change_of_net_moment_muB": 0.0}, "structure": {"cell": {"a": 12.493, "b": 7.324, "c": 6.826}, "sites": [["Ag", "8b", 0.1465, 0.1598, 0], ["Sn", "4a", 0, 0.3315, 0.4779], ["Se", "8b", 0.1699, 0.178, 0.3801], ["S", "4a", 0, 0.3517, 0.8466]], "relaxed_in": "r²SCAN+rVV10", "starting_structure": "a calculated one from the Alexandria database"}, "ground_state": {"method": "r²SCAN+rVV10", "program": "dft", "energy_above_hull_meV_per_atom": 39, "magnetic_order": "none"}, "notes_on_the_results": {"notes": ["With no atom moved, it would take 4.58 eV in a run without spin, and perhaps far less with spin.", "Relaxing moves the nearest atoms: 2 S by 0.05 to 0.23 Å inwards; 2 Se by 0.17 to 1.61 Å inwards. The distances that shorten by 0.4 Å or more, to under 3.6 Å, are 1 Se–Se from 4.24 to 2.37 Å, 1 S–Se from 4.05 to 2.28 Å, 1 Ag–Ag from 3.66 to 3.21 Å and 1 S–Se from 4.03 to 3.28 Å. Further out, 2 Ag move by 0.7 to 0.9 Å.", "The crystal's gap in r²SCAN+rVV10 is 0.23 eV, and the vacancy leaves no level deep in it, and no free electrons or holes.", "A learned potential (PET-OMat) gave DFT its first guess, and found no other low minimum by pushing the atoms around this vacancy. Nine further starting structures for DFT had a new bond or two between the vacancy's anions, or one anion moved into the empty site. One of the first kind gave the lowest form. Also relaxed: the same site from its first guess, 0.01 eV higher (its largest move is Se's 1.01 Å and its shortest new contact is Se–Se at 2.31 Å); the same site from a starting structure with bonded anions, 0.04 eV higher (its largest move is Se's 2.09 Å and its shortest new contact is S–Se at 2.29 Å); the same site from a starting structure with an anion in the empty site, 0.57 eV higher (its largest move is S's 1.59 Å and its shortest new contact is S–Se at 2.26 Å); the same site from a starting structure with an anion in the empty site, 0.65 eV higher; the same site from a starting structure with bonded anions, 1.15 eV higher."]}, "run_times": {"this_property": ["The learned potential PET-OMat, relaxations of a supercell with a vacancy (71 atoms, 1 defect position): 92 s on 16 vCPUs (AMD EPYC).", "r²SCAN+rVV10 relaxation in a fixed cell, 12 runs (8 k-points): from 86 s (71 atoms, 7 steps) to 4.2 min (71 atoms, 16 steps) on 16 vCPUs (AMD EPYC), summing to 35 min.", "r²SCAN+rVV10 single point, 26 runs (71 atoms): from 26 s (8 k-points) to 3.0 min (8 k-points, spin-polarised) on 16 vCPUs (AMD EPYC), summing to 42 min.", "r²SCAN+rVV10 single point, 2 runs (12 atoms): 16 s (48 k-points) and 32 s (162 k-points) on 4 vCPUs (AMD EPYC).", "Together these used 21 vCPU-hours.", "Its runs, timed or not, include those on the perfect crystal, but not any shared ones behind its element's energy."]}}